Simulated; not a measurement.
{"formula": "Cs2P2Se6", "space_group": "Immm", "property": "phonon spectrum", "method": {"name": "harmonic phonons by finite displacements in r²SCAN+rVV10", "program": "The DFT code for the forces and phonopy 4.13 for the interpolation, with our own scripts for the force constants and sums", "known_error": "In our tests of r²SCAN on insulators without moments, the highest optical frequency at Γ, without any longitudinal shift, was typically 1.3% from the measured one (91 crystals) and the entropy at 298 K 1.2% (62), with nine in ten within about 6 and 4%, but one soft polar mode was 30% too low."}, "notes": ["The force constants are from frozen waves at 5 distinct wavevectors, on a superlattice that is at least 14 Å across.", "The LO–TO splitting is from Born charges and ε∞ found by perturbation theory with r²SCAN.", "The optical frequencies at Γ are without the shift of the longitudinal modes.", "The sums over the modes are given whether or not the crystal survives to each temperature, and leave out anharmonicity and thermal expansion.", "An instability between the calculated wavevectors could be missed, as could a weak one to a uniform strain.", "The Debye temperature is that of a Debye spectrum with the same mean frequency, and can lie far from the usual one, which rests on the sound waves.", "The dispersion's lines are in the reciprocal axes of the conventional cell, and run from Γ up to the wave that doubles the primitive cell. A point with * is interpolated, which is least sure for the lowest branches, and can make a real mode imaginary. At ζ = 0 the longitudinal modes have their shift for that direction.", "Wavevectors q are in the reciprocal axes of the conventional cell.", "The remaining notes are on the crystal's structure and ground state.", "The gap in r²SCAN+rVV10 is typically 20 to 30% too narrow, by our tests."], "values": {"has_imaginary_modes": false, "highest_frequency_cm-1": 522, "optical_frequencies_at_gamma_cm-1": [29, 48, 51, 55, 58, 60, 61, 66, 68, 69, 75, 104, 106, 109, 115, 132, 140, 145, 179, 225, 231, 273, 395, 409, 468, 502, 509], "highest_longitudinal_frequency_at_gamma_cm-1": 522, "frequencies_at_zone_boundary_cm-1": {"q = (0, 1/2, 1/2)": [17, 20, 36, 37, 45, 55, 55, 58, 59, 65, 68, 68, 72, 81, 101, 104, 109, 117, 135, 142, 142, 179, 225, 231, 272, 400, 416, 470, 496, 503], "q = (0, 0, 1)": [20, 31, 42, 44, 46, 53, 55, 56, 57, 62, 69, 70, 80, 81, 100, 103, 111, 116, 134, 141, 145, 180, 225, 232, 270, 397, 414, 475, 487, 503], "q = (1/2, 0, 1/2)": [29, 29, 38, 41, 56, 56, 60, 61, 62, 62, 64, 73, 76, 82, 96, 100, 106, 124, 127, 141, 146, 175, 223, 231, 270, 397, 400, 465, 504, 515], "q = (1/2, 1/2, 0)": [29, 30, 34, 46, 53, 57, 58, 62, 62, 66, 70, 71, 77, 78, 98, 101, 106, 122, 126, 141, 146, 176, 222, 231, 270, 391, 400, 466, 501, 511]}, "dispersion_cm-1": {"(ζ, 0, 0)": {"ζ = 0": [0, 0, 0, 29, 48, 51, 55, 58, 60, 61, 66, 68, 69, 82, 104, 106, 109, 115, 132, 140, 145, 179, 225, 231, 273, 395, 409, 468, 509, 522], "ζ = 1/2*": [25, 32, 36, 50, 51, 54, 55, 58, 59, 63, 70, 73, 79, 80, 99, 99, 107, 121, 127, 140, 145, 176, 222, 231, 269, 393, 399, 467, 504, 514], "ζ = 1": [20, 31, 42, 44, 46, 53, 55, 56, 57, 62, 69, 70, 80, 81, 100, 103, 111, 116, 134, 141, 145, 180, 225, 232, 270, 397, 414, 475, 487, 503]}, "(0, ζ, 0)": {"ζ = 0": [0, 0, 0, 29, 48, 51, 55, 58, 61, 66, 68, 68, 69, 75, 104, 107, 109, 115, 132, 140, 145, 179, 225, 231, 273, 395, 410, 468, 502, 509], "ζ = 1/2*": [15, 24, 34, 40, 40, 53, 54, 55, 64, 65, 67, 71, 75, 76, 102, 106, 110, 115, 132, 142, 143, 180, 226, 231, 272, 403, 404, 470, 494, 501], "ζ = 1": [20, 31, 42, 44, 46, 53, 55, 56, 57, 62, 69, 70, 80, 81, 100, 103, 111, 116, 134, 141, 145, 180, 225, 232, 270, 397, 414, 475, 487, 503]}, "(0, 0, ζ)": {"ζ = 0": [0, 0, 0, 29, 48, 51, 55, 58, 60, 61, 68, 69, 72, 75, 104, 106, 109, 115, 133, 140, 145, 179, 227, 231, 273, 409, 435, 468, 502, 509], "ζ = 1/2*": [11, 24, 34, 39, 40, 51, 56, 56, 59, 64, 66, 72, 75, 77, 102, 105, 109, 117, 135, 142, 142, 178, 225, 232, 272, 403, 422, 474, 494, 509], "ζ = 1": [20, 31, 42, 44, 46, 53, 55, 56, 57, 62, 69, 70, 80, 81, 100, 103, 111, 116, 134, 141, 145, 180, 225, 232, 270, 397, 414, 475, 487, 503]}}, "density_of_states": {"bin_width_cm-1": 40, "percent_of_modes": [11, 33, 14, 11, 3, 7, 3, 0, 0, 3, 4, 3, 7, 0]}, "mean_frequency_cm-1": 160, "mean_frequency_by_element_cm-1": {"Cs": 58, "P": 368, "Se": 124}, "debye_temperature_of_the_mean_frequency_K": 306, "widest_gap_cm-1": 118, "branch_groups": [{"branches": 14, "range_cm-1": [0, 82], "kinetic_energy_percent": {"Se": 55, "Cs": 41}}, {"branches": 7, "range_cm-1": [96, 146], "kinetic_energy_percent": {"Se": 92}}, {"branches": 1, "range_cm-1": [175, 180], "kinetic_energy_percent": {"Se": 90, "P": 10}}, {"branches": 2, "range_cm-1": [222, 232], "kinetic_energy_percent": {"Se": 97}}, {"branches": 1, "range_cm-1": [269, 273], "kinetic_energy_percent": {"P": 88, "Se": 12}}, {"branches": 2, "range_cm-1": [391, 435], "kinetic_energy_percent": {"P": 80, "Se": 20}}, {"branches": 1, "range_cm-1": [465, 475], "kinetic_energy_percent": {"P": 86, "Se": 14}}, {"branches": 2, "range_cm-1": [487, 522], "kinetic_energy_percent": {"P": 82, "Se": 18}}], "zero_point_energy_meV_per_atom": 29.7, "vibrational_free_energy_meV_per_atom": {"50 K": 28, "100 K": 20, "200 K": -8, "298 K": -46, "600 K": -207, "1000 K": -478}, "vibrational_entropy_J_per_K_mol_atoms": {"50 K": 9.4, "100 K": 19.6, "200 K": 33.1, "298 K": 42.0, "600 K": 58.7, "1000 K": 71.3}, "isochoric_heat_capacity_J_per_K_mol_atoms": {"50 K": 12.0, "100 K": 17.3, "200 K": 21.4, "298 K": 23.1, "600 K": 24.4, "1000 K": 24.7}, "isochoric_specific_heat_at_298_K_J_per_g_K": 0.288, "mean_on_site_force_constant_N_per_m": {"Cs": 30, "P": 286, "Se": 115}, "rms_displacement_along_one_axis_at_298_K_Å": {"Cs": 0.17, "P": 0.15, "Se": 0.169}, "rms_displacement_along_one_axis_at_0_K_Å": {"Cs": 0.051, "P": 0.052, "Se": 0.054}, "rms_displacement_by_axis_at_298_K_Å": {"Cs": {"a": 0.169, "b": 0.169, "c": 0.173}, "P": {"a": 0.146, "b": 0.167, "c": 0.134}, "Se": {"a": 0.163, "b": 0.187, "c": 0.157}}}, "structure": {"cell": {"a": 7.417, "b": 8.857, "c": 9.808}, "sites": [["Cs", "4g", 0, 0.2692, 0], ["P", "4i", 0, 0, 0.3383], ["Se", "4h", 0, 0.1902, 0.5], ["Se", "8m", 0.2471, 0, 0.2264]], "relaxed_in": "r²SCAN+rVV10", "starting_structure": "a calculated one, made by putting other elements into a structure from the Materials Project or the Crystallography Open Database and relaxing it with the learned potential PET-OMat"}, "ground_state": {"method": "r²SCAN+rVV10", "program": "dft", "energy_above_hull_meV_per_atom": 0, "magnetic_order": "none"}, "notes_on_the_results": {"notes": ["The zone's boundary is listed only where a wave doubles the cell. The softest mode there has 62% of its kinetic energy on Se and 31% on Cs, and moves the atoms mostly along a. Se moves furthest."]}, "run_times": {"this_property": ["r²SCAN+rVV10 single point (10 atoms, 128 k-points): 12 s on 4 vCPUs (AMD EPYC).", "r²SCAN+rVV10 single point, 42 runs: from 11 s (10 atoms, 128 k-points) to 71 s (20 atoms, 64 k-points) on 16 vCPUs, summing to 18 min.", "r²SCAN DFPT permittivity and Born charges with their ground state (10 atoms, 96 k-points, further k-points of its own for the field's response): 42 s on 16 vCPUs (AMD EPYC).", "phonopy, phonon spectrum and thermal properties from given force constants (10 atoms): 2 s on 4 vCPUs (AMD EPYC).", "phonopy, phonon density of states from given force constants (10 atoms): 1 s on 4 vCPUs (AMD EPYC).", "phonopy, phonon dispersion from given force constants (10 atoms): 1 s on 4 vCPUs (AMD EPYC).", "Together these used 5.1 vCPU-hours."]}}